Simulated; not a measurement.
{"formula": "Ti2PbC", "space_group": "P6_3/mmc", "property": "Raman spectrum", "method": {"name": "harmonic modes at Γ, from force constants by perturbation theory in r²SCAN", "program": "The DFT code, with our own scripts for the modes and their symmetries", "known_error": "In our tests on 8 metals, half of 23 measured Raman lines were met within 2.1%, but three were 13 to 15% off."}, "notes": ["The lines' areas aren't calculated.", "The k-points can move a metal's low modes far: in our tests a denser mesh raised one by half in one metal, and made a large imaginary one real in another.", "The vibrations are calculated without spin–orbit coupling, which can shift them with such heavy atoms."], "caution": "Some of these results are doubtful; see the notes after them.", "structure": {"cell": {"a": 3.216, "c": 13.919}, "sites": [["Ti", "4f", "1/3", "2/3", 0.5774], ["Pb", "2c", "1/3", "2/3", 0.25], ["C", "2a", 0, 0, 0]], "relaxed_in": "r²SCAN", "starting_structure": "a calculated one from the Materials Project"}, "values": {"lines_allowed_by_symmetry": 4, "strongest_line_cm-1": null, "strongest_line_percent_of_area": null, "strongest_line_efficiency_1e-9_per_cm_per_sr": null, "total_efficiency_1e-9_per_cm_per_sr": null, "lines": [{"frequency_cm-1": 44, "symmetry": "E2g", "kinetic_energy_and_motion": "Pb 100%"}, {"frequency_cm-1": 238, "symmetry": "E2g", "kinetic_energy_and_motion": "Ti 100%"}, {"frequency_cm-1": 240, "symmetry": "E1g", "kinetic_energy_and_motion": "Ti 100%"}, {"frequency_cm-1": 337, "symmetry": "A1g", "kinetic_energy_and_motion": "Ti 100%"}], "optical_modes_by_where_symmetry_allows_them": {"Raman": "A1g + E1g + 2E2g", "infrared": "2A2u + 2E1u", "neither Raman nor infrared": "2B1g + 2B2u + 2E2u"}}, "ground_state": {"method": "r²SCAN", "program": "dft", "energy_above_hull_meV_per_atom": 0, "magnetic_order": "none"}, "notes_on_the_results": {"notes": ["In r²SCAN the crystal has no gap, so any laser would be in resonance.", "A separate calculation of its harmonic spectrum, by frozen waves, found no imaginary mode at its own wavevectors."]}, "run_times": {"this_property": ["r²SCAN DFPT Γ-point phonons with their ground state (8 atoms, 900 k-points): 2.2 min on 16 vCPUs (AMD EPYC)."]}}